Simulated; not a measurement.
{"property": "capture of carriers at a defect's level", "host": "4H-SiC", "formula": "SiC", "space_group": "P6_3mc", "defect": "an interstitial Fe", "symbol": "Fe_i", "level": "(+1/0)", "method": "Every value is calculated by DFT, and not measured, in our plane-wave PAW DFT code. Each is under its method's name: the screened hybrid HSE06; DD-r²SCAN, which is r²SCAN with a share of 1/ε∞ = 0.151 of unscreened exact exchange; the middle-range hybrid HISS; or plain r²SCAN, whose gap is too narrow. The cell has 160 sites, on r²SCAN's lattice, with a shifted 2×2×2 k-mesh and smooth cutoffs centred on 390 eV (HSE06 and HISS) and 510 eV (DD-r²SCAN and r²SCAN). Each charge's start came from a search of many sites, shapes and spins in r²SCAN and HSE06. HSE06 relaxed those starts. To find two states that a downhill path joins, one charge's structure is then given the other charge and relaxed. Each method relaxed both states at those spins, and followed each along the line through the minima, with closed shells kept unpolarised. Lower electronic states were searched for at both minima's structures, and not at the other points. The points take a looser SCF tolerance than the default, which moved a test's energy by under 0.2 meV. Where the carrier leaves its orbital on the defect, the difference of the two curves is extended as a straight line. Levels have Kumagai and Oba's correction (Phys. Rev. B 89, 195205), and count from that method's own band edges. The ions beyond the cell are added, as a second vibration that a point charge displaces, to the relaxation energies, Huang–Rhys factors, light, barriers and cross-sections. Cross-sections follow Alkauskas, Yan and Van de Walle (Phys. Rev. B 90, 075202), on each method's anharmonic curves. All take HSE06's electron–phonon coupling with the bands within 26 meV of the edge, uncorrected for the cell's charge, and a point charge's Sommerfeld factor at HSE06's harmonic mean mass. That analysis is by our own code. There is no spin–orbit coupling, dispersion term, vibrational entropy or narrowing of the gap by vibrations.", "lab_check": {"result": "This kind missed most of the marks that were set before it was compared with measurements. Only its levels passed. The figures are HSE06's, mostly for Si, Ge and GaN, and no gate oxide or silicon nitride was checked.", "levels": "Passed in HSE06 and DD-r²SCAN, and missed in the other two. 55 of 57 were found, and missed by 0.13 eV on average (10% of the gap), and by up to 0.67. DD-r²SCAN's missed by 0.13, HISS's by 0.18 and r²SCAN's by 0.28. Differences within a host missed by 0.14 eV, which is 90% of their mean size, though those over 0.2 eV had the right sign in 93% of pairs. The only three in oxides (Ga₂O₃ and ZnO) were all about 0.4 eV too shallow (34 to 71% of their depth). HSE06's gaps of GaN and AlN are 8% too narrow, and the other hybrids' 5 to 16% too wide. Oxides' gaps may be further off.", "relaxation_energies": "Missed. 20 were too large by 0.17 eV on average (53% of the measured mean), as an offset and not a factor, and the other hybrids' were larger still. In GaN about 0.07 eV of that comes from how the measured ones are defined. Changes within a host were good to 28%, and those over 0.1 eV had the right sign in 96% of pairs. Ten phonon energies were 37% too low, largely as they leave out the ions beyond the cell.", "light": "Missed. All 16 energies were too low, by 0.45 eV on average (17%; DD-r²SCAN's missed by 12% and HISS's by 11%) and by up to 1.3 in ZnO, though changes over 0.2 eV within a host all had the right sign. Ten widths in GaN were within 11% on average, but their order was unreliable.", "cross_sections": "Missed badly. 30 of 44 got a value. The 16 that release under three times their relaxation energy were off by a median factor of 10, and by up to 10⁵. The other 14 were off by a median factor of about 6,000, and by up to 10¹⁰ or more, nearly all too low, as were all 7 at attractive centres.", "barriers": "Missed. The cross-sections' own had a value for only 11, which missed by 0.02 eV on average, or as much as their size. Of the 16 classical barriers on the curves, 8 were under 0.1 eV, and the rest were 0.12 to 2.3 eV. So a high barrier or a small cross-section here doesn't show that the real capture is slow."}, "known_error": "A random sample, of 69 levels of 25 defects, was repeated in HSE06 in a cell about twice as large, at one k-point. In gaps over 2 eV the levels moved by 0.3% of the gap on average, the relaxation energies by 1.5% of their mean and the barriers by 5% of theirs. In narrower gaps those were 1.3%, 7% and 27%, the last mostly in a few cases. Cross-sections typically moved under twofold, but at worst by over 10⁵ (in Ge). By the later, fuller set of those repeats, about one in nine distances between the minima, and one in seven Huang–Rhys factors, moved by 10% or more. Searching 26 crossings in all coordinates changed their barriers by about 20% of their mean, and lowered 5 by over 0.1 eV. In a small cell, VASP's HSE06 repeated 172 sums of the two relaxation energies to 0.3% of their mean in the wider gaps, and to 0.5% in the narrower. In one more it ended in another electronic state, and was 55% higher. A barrier that rests on an extended curve is rough. Searching 47 defects again, with three times the random moves, found a state that was over 0.1 eV lower at 5 of their 154 stable charges (3%), all in oxides.", "definitions": "Q is the mass-weighted distance along the straight line from the higher charge's minimum (x = 0) to the lower's (x = 1). A charge's relaxation energy is its energy at the other's structure above its own minimum. Its phonon energy is from the cell's curvature along Q about that minimum, and its Huang–Rhys factor counts the phonons in its relaxation. A barrier on the curves is the least classical energy at which the two states meet, with the carrier at its band's edge. Tunnelling or a crossing off the line can make a real activation energy far lower, and a repulsive centre's field adds to it. Marcus's is (released − λ)²/4λ, for the mean relaxation energy λ, where the two are within twofold. A capture is inverted if it releases more than the final charge's relaxation energy. Light's energies are vertical ones, between the level and that band's edge. They're given where they lie in the gap and both charges keep the carrier on the defect, and don't show that it glows. A width is at half height, for a Gaussian. It takes one vibration along the line for all those in the cell, and so is narrower than they would give wherever soft and stiff ones both take part. A cross-section is for direct capture by many phonons alone, into one final structure, and is the coefficient over √(3kT/m), with the density-of-states mass. It leaves out capture through excited or hydrogen-like states, other vibrations, Auger capture and light, so a real one can be far larger. The carrier is taken to be in its band, though many oxides trap holes by themselves. A host's atom between the sites, with an empty site beside it, has sometimes just swung aside by about 1 Å, with its bonds whole. A small v is a vacancy.", "notes_with_values_in_HSE06_unless_they_name_another_method": ["Some of these results are doubtful; see the notes after them."], "band_gap_eV": {"HSE06": 3.14, "DD-r²SCAN": 3.5, "HISS": 3.68, "r²SCAN": 2.61}, "level_above_valence_band_eV": {"HSE06": 2.18, "DD-r²SCAN": 2.3, "HISS": 2.68, "r²SCAN": 1.47}, "distance_between_the_minima_u½Å": {"HSE06": 1.13, "DD-r²SCAN": 1.21, "HISS": 0.95, "r²SCAN": 1.69}, "longest_move_of_an_atom_Å": {"HSE06": 0.11, "DD-r²SCAN": 0.12, "HISS": 0.08, "r²SCAN": 0.2}, "part_of_each_relaxation_energy_from_ions_beyond_the_cell_eV": 0.09, "states": [{"charge": 1, "net_spin_μB": 3, "structure_in_HSE06": "One Fe lies between the sites, with 6 C at 2.09 to 2.36 Å and 6 Si at 2.16 to 2.48 Å. Only an atom's twelve nearest neighbours are counted, and others may be as near as the last.", "relaxation_energy_eV": {"HSE06": 0.43, "DD-r²SCAN": 0.46, "HISS": 0.43, "r²SCAN": 0.51}, "phonon_energy_meV": {"HSE06": 47, "DD-r²SCAN": 46, "HISS": 56, "r²SCAN": 36}, "Huang_Rhys_factor": {"HSE06": 8.0, "DD-r²SCAN": 8.8, "HISS": 6.9, "r²SCAN": 12.0}}, {"charge": 0, "net_spin_μB": 2, "structure_in_HSE06": "One Fe lies between the sites, with 6 C at 2.08 to 2.43 Å and 6 Si at 2.17 to 2.37 Å. Only an atom's twelve nearest neighbours are counted, and others may be as near as the last.", "relaxation_energy_eV": {"HSE06": 0.35, "DD-r²SCAN": 0.37, "HISS": 0.37, "r²SCAN": 0.35}, "phonon_energy_meV": {"HSE06": 43, "DD-r²SCAN": 42, "HISS": 53, "r²SCAN": 31}, "Huang_Rhys_factor": {"HSE06": 6.8, "DD-r²SCAN": 7.3, "HISS": 6.1, "r²SCAN": 9.1}}], "electron_capture": {"reaction": "Fe_i(+1) + e⁻ → Fe_i(0)", "centre": "attractive", "energy_released_eV": {"HSE06": 0.96, "DD-r²SCAN": 1.2, "HISS": 1.01, "r²SCAN": 1.14}, "barrier_on_the_curves_eV": {"r²SCAN": "not found, as the level stops moving"}, "Marcus's_barrier_eV": {"HSE06": 0.21, "DD-r²SCAN": 0.38, "HISS": 0.23, "r²SCAN": 0.3}, "emitted_light_eV": {"HSE06": 0.61, "DD-r²SCAN": 0.84, "HISS": 0.63, "r²SCAN": 0.79}, "its_width_at_0_K_eV": {"HSE06": 0.33, "DD-r²SCAN": 0.33, "HISS": 0.36, "r²SCAN": 0.29}, "absorbed_light_that_frees_the_carrier_eV": {"HSE06": 1.39, "DD-r²SCAN": 1.66, "HISS": 1.43, "r²SCAN": 1.65}, "doubts_on_the_cross_section": "With the coupling at Fe_i(+1) instead, HSE06 gives 2.2e-16 cm². An attractive centre often captures much faster through its hydrogen-like states.", "direct_multiphonon_cross_section_at_300_K_cm²": {"HSE06": 1e-18, "DD-r²SCAN": 2.8e-20, "HISS": 1.1e-18}, "its_range_among_the_hybrids_in_decades": 1.6, "in_HSE06": {"coupling_eV_per_u½Å": 0.0026, "coupling_taken_at": "Fe_i(0)", "Sommerfeld_factor_at_300_K": 9.5, "coefficient_at_300_K_cm³_per_s": 2e-11, "cross_section_cm²": {"150 K": 1.4e-18, "450 K": 1.1e-18}, "its_activation_energy_near_300_K_eV": 0.0}}, "hole_capture": {"reaction": "Fe_i(0) + h⁺ → Fe_i(+1)", "centre": "neutral", "energy_released_eV": {"HSE06": 2.18, "DD-r²SCAN": 2.3, "HISS": 2.68, "r²SCAN": 1.47}, "barrier_rests_on_an_extended_curve_in": "r²SCAN", "Marcus's_barrier_eV": {"HSE06": 2.05, "DD-r²SCAN": 2.17, "HISS": "over 2.5", "r²SCAN": 0.63}, "emitted_light_eV": {"HSE06": 1.75, "DD-r²SCAN": 1.84, "HISS": 2.25, "r²SCAN": 0.96}, "its_width_at_0_K_eV": {"HSE06": 0.4, "DD-r²SCAN": 0.41, "HISS": 0.42, "r²SCAN": 0.39}, "absorbed_light_that_frees_the_carrier_eV": {"HSE06": 2.53, "DD-r²SCAN": 2.66, "HISS": 3.05, "r²SCAN": 1.81}, "doubts_on_the_cross_section": "In HSE06 the capture releases over three times its relaxation energy, where one vibration gives far too little, and other routes usually take over. The coupling along the line is very weak, as it is where symmetry forbids it, so other vibrations, or a band just past the edge, may carry the capture.", "direct_multiphonon_cross_section_at_300_K_cm²": {"HSE06": "under 1e-24", "DD-r²SCAN": "under 1e-24", "HISS": "under 1e-24", "r²SCAN": 1.4e-21}, "in_HSE06": {"coupling_eV_per_u½Å": 0.0006, "coupling_taken_at": "Fe_i(+1)", "Sommerfeld_factor_at_300_K": 1.0}}, "agreement_between_methods": {"the_level_lies": {"in the gap's upper half": "HSE06, DD-r²SCAN, HISS and r²SCAN"}, "the_lower_barrier_on_the_curves_is": {"the electron's": "HSE06, DD-r²SCAN and HISS"}, "the_electron's_capture_is": {"inverted": "HSE06, DD-r²SCAN, HISS and r²SCAN"}, "the_hole's_capture_is": {"inverted": "HSE06, DD-r²SCAN, HISS and r²SCAN"}, "range_of_λ_among_the_hybrids_as_percent_of_its_mean": 5}, "atoms_in_HSE06": {"orbital_that_takes_the_carrier": "By Löwdin's projections at x = 0.5 and one k-point, which can make like atoms differ, it has 76% on Fe1 (mostly d), and 2% on the half of the atoms that is furthest from the defect.", "bonds_and_near_distances_that_change_most_Å_from_+1_to_0": ["Si5–Fe1 2.481 → 2.362", "Si4–Fe1 2.480 → 2.362", "Si6–Fe1 2.483 → 2.367", "C6–Fe1 2.365 → 2.431", "C5–Fe1 2.362 → 2.426", "C4–Fe1 2.362 → 2.425"], "columns": "atom | place at x = 0, in Å from the defect's middle | move to x = 1, in Å | moments at x = 0 and 1, in μB | Bader charges likewise", "nearest_atoms": ["Fe1 | 0.00 0.00 0.00 | 0.00 0.00 0.11 | 2.47 1.77 | 0.42 0.07", "C1 | 1.57 0.91 1.03 | 0.05 0.03 -0.01 | 0.04 0.00 | -2.77 -2.83", "C3 | 0.00 -1.82 1.03 | 0.00 -0.05 -0.01 | 0.04 0.00 | -2.77 -2.83", "Si1 | 0.00 -1.92 -0.98 | 0.00 0.02 0.04 | 0.03 0.02 | 2.75 2.76", "Si2 | -1.66 0.96 -0.98 | 0.02 -0.01 0.04 | 0.03 0.02 | 2.76 2.76", "Si3 | 1.66 0.96 -0.98 | -0.02 -0.01 0.04 | 0.03 0.02 | 2.75 2.76", "C4 | 0.00 1.79 -1.54 | 0.00 0.00 0.01 | 0.03 0.03 | -2.76 -2.77", "C5 | 1.55 -0.90 -1.54 | 0.00 0.00 0.01 | 0.03 0.03 | -2.76 -2.77", "C6 | -1.55 -0.90 -1.54 | 0.00 0.00 0.01 | 0.03 0.03 | -2.76 -2.77", "Si4 | 1.59 -0.92 1.67 | -0.03 0.02 -0.03 | 0.01 0.00 | 2.84 2.81", "Si5 | 0.00 1.84 1.67 | 0.00 -0.03 -0.03 | 0.01 0.00 | 2.84 2.81", "Si6 | -1.59 -0.92 1.67 | 0.03 0.02 -0.03 | 0.01 0.00 | 2.84 2.81"]}, "curves_in_HSE06": {"columns": "x | Q in u½Å | the cell's energy in eV above its own minimum, of Fe_i(+1) | of Fe_i(0). Brackets mark a point that the curve leaves out, as one charge's electrons are changing their state there or before it, and a dash one that wasn't obtained.", "points": ["-2.85 | -3.23 | 2.594 | 3.460", "-2.08 | -2.36 | 1.396 | 2.240", "-1.35 | -1.53 | 0.596 | 1.339", "-0.65 | -0.73 | 0.138 | 0.680", "0.00 | 0.00 | 0.000 | 0.262", "0.25 | 0.28 | 0.021 | 0.151", "0.50 | 0.57 | 0.084 | 0.068", "0.75 | 0.85 | 0.190 | 0.018", "1.00 | 1.13 | 0.340 | 0.000", "1.71 | 1.94 | 1.020 | 0.156", "2.38 | 2.70 | 2.020 | 0.628", "3.01 | 3.41 | 3.323 | 1.428", "3.63 | 4.12 | (4.904) | 2.628"]}, "host_crystal": {"primitive_cell_Å": ["3.0779 0.0000 0.0000", "-1.5390 2.6655 0.0000", "0.0000 0.0000 10.0772"], "supercell_matrix": [[0, 4, 0], [2, -1, -1], [-5, -2, 0]], "nearest_image_Å": 12.3, "means_over_directions_in_r²SCAN": {"optical_permittivity": 6.64, "static_permittivity": 10.0, "mean_longitudinal_optical_phonon_meV": 121}, "masses_of_one_band_and_valley_in_HSE06": {"electron": {"density_of_states": 0.35, "harmonic_mean": 0.34}, "hole": {"density_of_states": 1.6, "harmonic_mean": 0.68}}}, "notes_on_the_results": {"notes_with_values_in_HSE06_unless_they_name_another_method": ["This Fe_i(0) lies 0.15 eV above the lowest that was found at that charge, and so is metastable. The level between the two charges' lowest states is at 2.03 eV from the valence band's edge.", "In r²SCAN the level stops moving along the line before it reaches the conduction band. An excited state, which an extended curve may follow, or other motions could still take it there, so this doesn't show that electrons are captured slowly."]}, "run_times": ["HSE06 relaxation and search for lower electronic states in our DFT code, 4 runs (161 atoms): 27 to 59 s each on one H100.", "HSE06 in our DFT code: both charges' relaxations, the points of both curves, and the searches for lower electronic states (161 atoms): 228 s on one H100.", "HSE06 relaxation of the perfect supercell, and band edges in the primitive cell, in our DFT code (160 atoms): 12 s on one H200.", "HSE06 electron–phonon couplings with the band edges in our DFT code (161 atoms): 142 s on one H100.", "DD-r²SCAN in our DFT code: both charges' relaxations, the points of both curves, and the searches for lower electronic states (161 atoms): 383 s on one H100.", "DD-r²SCAN relaxation of the perfect supercell, and band edges in the primitive cell, in our DFT code (160 atoms): 15 s on one H200.", "HISS in our DFT code: both charges' relaxations, the points of both curves, and the searches for lower electronic states (161 atoms): 261 s on one H100.", "HISS relaxation of the perfect supercell, and band edges in the primitive cell, in our DFT code (160 atoms): 33 s on one H200.", "r²SCAN in our DFT code: both charges' relaxations, the points of both curves, and the searches for lower electronic states (161 atoms): 2,045 s on 32 vCPUs (AMD EPYC 9755).", "r²SCAN relaxation of the perfect supercell, and band edges in the primitive cell, in our DFT code (160 atoms): 17 s on 32 vCPUs (AMD EPYC)."]}